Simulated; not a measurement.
{"formula": "Lu(OH)Se", "space_group": "P2_1/m", "property": "spin–orbit splittings at the band edges", "method": {"name": "r²SCAN with spin–orbit coupling", "program": "dft", "known_error": "In our tests on 11 semiconductors with no atom heavier than tellurium, r²SCAN's split-off energies were typically 5% under the measured ones (in Carrier and Wei, arXiv:cond-mat/0403409), while its gaps are usually too narrow, and its spin splittings have had only one test against measurement (Sakano et al., arXiv:1205.3005)."}, "notes": ["The bands, and so the gap, were made self-consistent with spin–orbit coupling, with no atom moved.", "The crystal has an inversion, which with time reversal keeps every level twofold, so no band's spins are split.", "r²SCAN puts lutetium's filled 4f level too high, so it may form the valence top here or mix into it, where a real crystal's doesn't.", "Coordinates of k are in the reciprocal axes of the conventional cell.", "The remaining notes are on the crystal's structure and ground state.", "The gap in r²SCAN is typically 20 to 30% too narrow, by our tests."], "values": {"r²SCAN_gap_without_the_coupling_eV": 2.59, "r²SCAN_gap_with_the_coupling_eV": 2.55, "valence_top_at": "near k = (0, 0, 0.42)", "conduction_bottom_at": "near k = (0.06, 0.36, −0.03)", "valence_spin_splitting_meV": 0, "valence_spin_splitting_coefficient_α_eV_Å": 0, "conduction_spin_splitting_meV": 0, "conduction_spin_splitting_coefficient_α_eV_Å": 0}, "structure": {"cell": {"a": 5.596, "b": 3.924, "c": 6.328, "beta": 114.18}, "sites": [["Lu", "2e", 0.1454, 0.25, 0.2781], ["O", "2e", 0.8327, 0.25, 0.9041], ["H", "2e", 0.6544, 0.25, 0.8935], ["Se", "2e", 0.6866, 0.25, 0.3541]], "relaxed_in": "r²SCAN", "starting_structure": "a calculated one, made by putting other elements into a structure from the Materials Project or the Crystallography Open Database and relaxing it with the learned potential PET-OMat"}, "ground_state": {"method": "r²SCAN", "program": "dft", "energy_above_hull_meV_per_atom": 0, "magnetic_order": "none"}, "notes_on_the_results": {"notes": ["Without the coupling, neither edge is a threefold level that lies clear of the other bands, so no split-off energy is given."]}, "run_times": {"this_property": ["r²SCAN+SOC single point with band energies (8 atoms, 72 k-points, with a search for the band edges over many further k-points): 8 s on 16 vCPUs (Intel Xeon)."]}}